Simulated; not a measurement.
{"formula": "Ca2MnAlO5", "space_group": "Ima2", "property": "vacancy", "of": {"defect": "O vacancy", "site": ["O", "8c", 0.0135, 0.7465, 0.2417], "charge": 0}, "method": {"name": "r²SCAN+U (U = 1.7 eV on Mn) supercell, relaxed in a fixed cell", "program": "dft", "known_error": ""}, "notes": ["It is in a ferromagnetic supercell of 90 atoms that repeats every 11.2 Å.", "The crystal is a metal, so the vacancy's electrons weren't started on chosen atoms, where a U might hold them.", "With a U, the energy of elemental O has a shift that is fitted to measured formation enthalpies.", "In the compound the chemical potential of O is at most its element's, and wherever it is lower, the vacancy costs less by as much.", "An element's sites are numbered in the order in which the structure lists them.", "The remaining notes are on the crystal's structure and ground state.", "r²SCAN+U can choose the wrong magnetic order, or give one to a crystal that really has none."], "caution": "Some of these results are doubtful; see the notes after them.", "structure": {"cell": {"a": 14.712, "b": 5.544, "c": 5.279}, "sites": [["Ca", "8c", 0.111, 0.0291, 0], ["Mn", "4a", 0, 0, 0.4901], ["Al", "4b", 0.25, 0.5733, 0.0306], ["O", "4b", 0.25, 0.6441, 0.3641], ["O", "8c", 0.0135, 0.7465, 0.2417], ["O", "8c", 0.148, 0.0709, 0.4602]], "relaxed_in": "r²SCAN+U (U = 1.7 eV on Mn)", "starting_structure": "a measured one from the Crystallography Open Database"}, "values": {"formation_energy_with_its_atom_put_in_its_element_eV": 3.58, "the_same_with_no_atom_moved_eV": 4.65, "element_as": "O₂'s fitted energy", "change_of_net_moment_muB": 2.0}, "ground_state": {"method": "r²SCAN+U", "program": "dft", "energy_above_hull_meV_per_atom": 3, "magnetic_order": "ferromagnetic", "kind_of_order_is_decided_in_this_method": false}, "notes_on_the_results": {"notes": ["Of the sites that DFT relaxed, the cheapest is O2.", "Relaxing moves the nearest atoms: 2 Mn by under 0.01 Å. The only distance that shortens by 0.4 Å or more, to under 3.6 Å, is O–O, from 3.85 to 3.43 Å.", "The defect shifts the Fermi level of so small a cell, so the energy can lie 0.5 eV above a lone defect's.", "One Mn lies 6.7 Å away, about as far as the supercell reaches, yet its bond to one O, which is 5.5 Å from the defect, goes from 2.22 to 2.34 Å. So the distortion may be that of the defect and its copies together, and a lone one's may differ. A learned potential (PET-OMat) gave DFT its first guess, and found no other low minimum by pushing the atoms around this vacancy. Further sites were relaxed only with that potential, which puts O3 and O1 higher, though it can misrank them.", "The remaining notes are on the crystal's structure and ground state.", "The gap depends on the magnetic order: on the k-points of the final runs in r²SCAN+U, an order with opposed spins at +4.6 meV per Mn has a gap of about 1.3 eV, where the given order has none.", "The crystal comes out as a metal with its U, which suits insulators: a U favours moments, and an order of charges or orbitals that would open a gap can be missed."]}, "run_times": {"this_property": ["The learned potential PET-OMat, relaxations of a supercell with a vacancy (89 atoms, 3 defect positions): 49 s on 16 vCPUs (Intel Xeon).", "r²SCAN+U relaxation in a fixed cell, 2 runs (16 k-points, spin-polarised): 2.5 min (90 atoms, 5 steps) and 3.8 min (89 atoms, 6 steps) on 16 vCPUs (AMD EPYC).", "r²SCAN+U single point, 2 runs (spin-polarised): 74 s (18 atoms, 640 k-points) and 1.9 min (89 atoms, 16 k-points) on 16 vCPUs (AMD EPYC).", "r²SCAN+U single point (18 atoms, 80 k-points, spin-polarised): 40 s on 4 vCPUs (AMD EPYC).", "r²SCAN+U single point (89 atoms, 128 k-points, spin-polarised): 6.4 min on 32 vCPUs (AMD EPYC).", "Together these used 6.2 vCPU-hours.", "Its runs, timed or not, include those on the perfect crystal, but not any shared ones behind its element's energy."]}}